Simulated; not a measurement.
{"formula": "Na3Cu(CO3)(PO4)", "space_group": "P2_1/m", "property": "refractive index and optical absorption", "method": {"name": "r²SCAN by independent particles, moved to HSE06's gap, without excitons, local fields, phonons or spin–orbit coupling", "program": "dft", "known_error": "We have no test on magnets, and in our tests on 54 other crystals with direct gaps over 1.2 eV, it missed the refractive index measured below the gap by 3% on average."}, "notes": ["The onsets share the error of HSE06's gap. In our tests on nine magnetic oxides of copper, HSE06's gap was always wider than the measured one, by 1.4 eV on average.", "The remaining notes are on the crystal's structure and ground state.", "r²SCAN can choose the wrong magnetic order, or give one to a crystal that really has none."], "caution": "Some of these results are doubtful; see the notes after them.", "values": {"refractive_index_at_long_wavelengths": 1.6, "electronic_permittivity": 2.56, "refractive_index_at_589_nm": 1.62, "refractive_index_at_589_nm_by_polarisation": {"at 20° from a": 1.57, "at 5° from b": 1.63, "at 22° from c": 1.65}, "birefringence_at_long_wavelengths": 0.072, "birefringence_at_589_nm": 0.083, "abbe_number": 36, "onset_of_direct_absorption_at_1_per_μm_eV": 4.15, "onset_above_band_gap_eV": 0.07, "onset_of_direct_absorption_at_10_per_μm_eV": 4.58, "direct_absorption_at_589_nm_per_μm": 0, "efficiency_of_an_ideal_solar_cell_0.5_μm_thick_by_direct_absorption_percent": 0.0}, "structure": {"cell": {"a": 5.132, "b": 6.434, "c": 9.009, "beta": 91.37}, "sites": [["Na", "2e", 0.223, 0.25, 0.0902], ["Na", "4f", 0.2425, 0.4991, 0.7386], ["Cu", "2e", 0.7699, 0.25, 0.6437], ["C", "2e", 0.7161, 0.25, 0.941], ["P", "2e", 0.3185, 0.25, 0.4199], ["O", "2e", 0.185, 0.25, 0.5682], ["O", "2e", 0.484, 0.25, 0.8879], ["O", "2e", 0.6206, 0.25, 0.4441], ["O", "2e", 0.7637, 0.25, 0.0817], ["O", "2e", 0.9132, 0.25, 0.8523], ["O", "4f", 0.245, 0.0597, 0.3215]], "relaxed_in": "r²SCAN", "starting_structure": "a calculated one from the Materials Project"}, "ground_state": {"method": "r²SCAN", "program": "dft", "energy_above_hull_meV_per_atom": 0, "magnetic_order": "antiferromagnetic"}, "notes_on_the_results": {"notes": ["Every transition is moved up by 2.65 eV, which makes the least direct gap 4.12 eV, as in HSE06. The band gap in HSE06 is 4.08 eV, and without phonons nothing is absorbed between the two.", "The transition across r²SCAN's least direct gap is forbidden or nearly so: its Kane energy 2|p|²/m is under 0.01 eV. No transition at that point up to 3.0 eV higher has a mean Kane energy of 1 eV.", "Some polarisation reaches 1 per μm at 4.14 eV, and at 5.21 eV all of them do, a spread of 1.07 eV. The first polarisation lies at 13° from a and the last at 40° from a, 36° apart.", "Up to 11 eV, the mean ε₂, smoothed by 0.1 eV, has 5 peaks, of which the lowest in energy and the most prominent are 1.3 at 4.7 eV, 1.0 at 5.5 eV, 0.62 at 7.1 eV and 3.0 at 10.6 eV.", "The shift exceeds the gap that it corrects, so the strength of the absorption near the edge is uncertain. Where that absorption is strong, the index is uncertain too, even at long wavelengths. In a magnet one shift for all transitions is crude, and those within an ion's own shell, which colour many such crystals, are missing.", "The remaining notes are on the crystal's structure and ground state.", "Learned potentials relaxed some other structures of this formula and put them higher, and DFT didn't calculate them, so one may still be lower.", "Without a U, the gap in r²SCAN of a compound with moments on an open d shell can be several times too narrow."]}, "run_times": {"this_property": ["HSE06 single point with band energies (52 atoms, 12 k-points, bands at 5 k-points, spin-polarised): 2.0 min on 32 vCPUs (Intel Xeon).", "r²SCAN single point with independent-particle optics (52 atoms, 60 k-points, 30-point k-mesh for the optics, 331 bands, k·p interpolation between the k-points, spin-polarised): 4.3 min on 16 vCPUs (Intel Xeon).", "r²SCAN single point with independent-particle optics (52 atoms, 60 k-points, 1 k-point for the optics, 64 empty bands, spin-polarised): 49 s on 16 vCPUs (AMD EPYC).", "Together these used 2.5 vCPU-hours."]}}